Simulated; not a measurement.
{"fragment": "Al(CH3)2", "formula": "AlC2H6", "covered_by": "CH3*, 12 in the cell, or 8.6 a nm²", "face": "Al₃Ta(110)", "about": "Part of a network of reactions for the thermal atomic layer deposition of Al3Ta on itself. The slab was cut from the crystal at rev-vdW-DF2's lattice (a = 3.846, c = 8.550 Å), and is 8.1 Å thick, with its lowest 57% of atoms held and Al outermost. In rev-vdW-DF2 it had the lowest surface energy of 23 endings of 9 low-index faces that aren't polar, each in its smallest cell, at chemical potentials midway between those of the film's equilibria with its two neighbouring solids. In rev-vdW-DF2's tests of this slab with Cl, CO and an adatom, a finer k-mesh than the energies' moved an energy of adsorption by up to 0.01 eV (0.7%), a wider cell (where the site was the same) by 0.01 eV (0.6%), and more held layers by 0.04 eV (2.3%), where the percentages are of those energies' mean size.", "method": "Plane-wave PAW DFT in our DFT code. rev-vdW-DF2 made the structures and vibrations, from starts that learned potentials proposed, and r²SCAN+rVV10, optB88-vdW and RPBE are single points on those structures. optB88-vdW is close kin to rev-vdW-DF2, so their agreement shows little. RPBE has no dispersion, so it binds large fragments too weakly, to the slab and to each other. A star marks what is adsorbed. Energies are electronic, with no zero-point energy unless they say so. PET-MAD ran with D3 dispersion. The slab is Al66Ta18, with its lowest 48 atoms held, in a cell of 1.40 nm² by 25 Å, with a dipole correction. Its k-mesh is 2×2 shifted for structures and 3×3 for energies, which are extrapolated from a Gaussian smearing of 0.2 eV. Each energy had a search for lower electronic states. rev-vdW-DF2's also tested for a magnet, and the other methods have spin only where it found one. In a bond or a structure the slab's atoms are marked (s) and the layer's (l), and z is from the slab's highest atom under the layer alone. Atoms count as bonded within 1.22 times the sum of their covalent radii plus 0.1 Å, and hollows of different stacking aren't told apart. Wavenumbers are with the slab held still, so by the reduced mass the stretch of a bond to one of its atoms is too low, by up to about half where that atom is much the lighter. The layer is held still too, so the stretch of a heavy atom's bond to one of its light atoms can be several times too low. The layer's copies are spectators, and whatever the equation names is added to them. Every structure has that same count, which stay whole on the slab but are arranged anew, and its energy is taken against the layer alone, as its own search arranged it, which needn't be the lowest way. What is added can squeeze the spectators into the rest of a small cell, which can cost more than on a wide face at this coverage. Only a metal atom that is added, bare or in a complex, may bond to spectators, and not if one of its ligands is their like. Any other bond to one counts as another species, and so as another step. Whether such a layer would form, or last at a process's temperature, isn't tested here.", "the_layer_alone_in_rev-vdW-DF2": {"copies_by_their_bonds": {"C to 1 Al": 9, "C to 1 Al and 1 Ta; H to 1 Ta": 3}}, "known_errors": ["Against 9 binding energies of H, O and small molecules on Ru, Rh and Ir, derived from measurements, the mean absolute error was 0.33 eV (29% of the mean size) in rev-vdW-DF2, 0.49 (43%) in r²SCAN+rVV10, 0.33 (29%) in optB88-vdW and 0.29 (25%) in RPBE. In rev-vdW-DF2, all of them were too strong. RPBE's error is mostly that of NH₃ and two alkanes, which it binds too weakly or not at all. In rev-vdW-DF2, 7 differences between them of over 0.2 eV (0.61 on average) were 25% off, and 100% had the right sign. So rev-vdW-DF2 missed our pass mark (0.2 eV and 25%, with differences under 50% off and 85% right in sign). Trends between faces are barely tested. No measured case had a halogen, a precursor or a large ligand, or was on Mo or a compound.", "In all 26 whole reactions that were checked against tabulated enthalpies (of metal halides, carbonyls and RuO₄), all four methods put the way from the gaseous precursor to the film too far uphill, by a mean 1.6 to 1.9 eV a molecule (47% to 57% of the mean size). Their spread doesn't show this error, and how it's shared among the steps is unknown.", "That check is of clean faces. Among spectators only two values were checked, water's binding among O on Ru and CO's barrier to burning among O on Rh (with 0.44 of a layer, against the measured 0.5), and the mean absolute error was 0.18 eV (20% of the mean size) in rev-vdW-DF2, 0.33 (37%) in r²SCAN+rVV10, 0.18 (21%) in optB88-vdW and 0.27 (30%) in RPBE. These are too few for a pass.", "A lower arrangement may exist. A fragment that is no step's reactant has seldom had such a start.", "Of 161 random states and tops on covered faces, a search twice as long from another seed found one lower by over 0.1 eV for 29 (18%), by 1.12 eV at most, and only a higher one for 25. It found one for 1 of the 2 that had none.", "In 14 random cases with no spin in the narrower cells, VASP's r²SCAN+rVV10 gave the saddles' heights over their two ends within 0.008 eV of this program's on average (1.0% of their mean size), and 0.04 eV at worst."], "search": "The learned potential PET-MAD relaxed 68 starts, and then 32 changes to the lowest. Some were set aside, as a spectator rose out of contact with the slab (24 starts); it bonded to a spectator (23 starts); one of the slab's atoms left its site (9 starts). Another learned potential relaxed the lowest again. DFT relaxed 4 of the proposed structures.", "reaction": "Al(solid) + 2 CH4(g) → Al(CH3)2* + H2(g)", "its_energy_eV": {"covered": {"rev-vdW-DF2": 1.79, "r²SCAN+rVV10": 1.67, "optB88-vdW": 1.73, "RPBE": 3.32, "range": "1.65 eV, 78% of their mean size (0.12 eV without RPBE)", "signs": "agree"}, "clean": {"rev-vdW-DF2": 0.68, "r²SCAN+rVV10": 0.72, "optB88-vdW": 0.55, "RPBE": 1.28}}, "rise_from_the_clean_face_eV": {"rev-vdW-DF2": 1.12, "r²SCAN+rVV10": 0.95, "optB88-vdW": 1.18, "RPBE": 2.04, "range": "1.09 eV, 82% of their mean size (0.23 eV without RPBE)", "signs": "agree"}, "in_rev-vdW-DF2": {"bonded": "Al to 4 Al and 1 Ta", "bonded_on_the_clean_face": "Al to 4 Al and 1 Ta", "bonds_to_the_slab_Å": {"Al1–Ta(s)": [2.84], "Al1–Al(s)": [2.91, 2.92, 3.11, 3.14]}, "own_bonds_Å": {"Al1–C2": 2.0, "C2–H3": 1.1, "C2–H4": 1.1, "C2–H5": 1.1, "Al1–C6": 2.02, "C6–H7": 1.1, "C6–H8": 1.1, "C6–H9": 1.1}, "bader_charge_e": 0.11, "bader_charges_e": {"Al1": 1.57, "C2": -0.68, "H3": -0.02, "H4": -0.01, "H5": -0.0, "C6": -0.72, "H7": -0.0, "H8": 0.02, "H9": -0.06}, "work_function_eV": {"the_layer_alone": 4.52, "with_it": 4.66}, "wavenumbers_cm-1": "114 134 159 178 209 231 253 260 308 550 564 596 634 668 688 1184 1214 1378 1391 1406 1414 2919 2935 2965 3004 3027 3053", "to_the_nearest_spectators_Å": ["H9–H(l) 1.95", "H5–H(l) 1.99", "H3–H(l) 2.03"], "structure_Å": "Al1 0.00 0.00 1.41; C2 0.98 0.71 3.01; H3 1.37 1.73 2.97; H4 0.20 0.71 3.80; H5 1.79 0.06 3.36; C6 -1.43 -1.09 2.33; H7 -2.32 -0.49 2.55; H8 -0.95 -1.35 3.28; H9 -1.82 -2.05 1.97; Ta(s) 0.09 0.16 -1.42; Al(s) 1.43 -2.10 0.00; Al(s) -1.35 2.38 -0.07; Al(s) -1.30 -2.00 -0.28; Al(s) 1.42 2.26 -0.24; H(l) -3.37 -3.21 2.24; H(l) 2.99 -0.77 2.01; H(l) 3.12 1.42 1.99"}, "doubts": ["Some of these results are doubtful; see the notes after them."], "notes_on_the_results": {"doubts": ["Al(CH3)2*, with the layer, moves an atom of the slab by about 1.26 Å, so it doesn't simply lie on the face as that was cut.", "In rev-vdW-DF2 1 of 4 starts of Al(CH3)2* didn't stay as they were. The lowest of those moved an atom of the surface by 2.1 Å, 0.09 eV below the given state, which may be short-lived."]}, "run_times": ["a search for a fragment's layers with the learned potential PET-MAD (172 atoms): 5,309 s on 16 vCPUs (AMD EPYC).", "anneals by molecular dynamics, and relaxations with a learned potential, and not DFT (132 atoms): 122 s on one shared H100.", "relaxations with a learned potential, and not DFT, 2 runs (132 to 141 atoms): 1 to 2 s each on one shared H100.", "rev-vdW-DF2 relaxation of a slab in our DFT code, 9 runs (132 to 141 atoms): 116 to 371 s each on 16 vCPUs (AMD EPYC, Intel Xeon).", "rev-vdW-DF2 single point on a slab in our DFT code, with a search for lower electronic states, 5 runs (132 to 141 atoms): 26 to 388 s each on 16 vCPUs (AMD EPYC, Intel Xeon).", "a search for a fragment's poses with the learned potential PET-MAD (93 atoms): 493 s on 16 vCPUs (Intel Xeon).", "a search for a fragment's poses among spectators with the learned potential PET-MAD (141 atoms): 1,371 s on 16 vCPUs (AMD EPYC).", "r²SCAN+rVV10 single point on a slab in our DFT code, with a search for lower electronic states, 3 runs (132 to 141 atoms): 136 to 181 s each on 16 vCPUs (AMD EPYC).", "optB88-vdW single point on a slab in our DFT code, with a search for lower electronic states, 3 runs (132 to 141 atoms): 49 to 86 s each on 16 vCPUs (AMD EPYC).", "RPBE single point on a slab in our DFT code, with a search for lower electronic states, 3 runs (132 to 141 atoms): 53 to 79 s each on 16 vCPUs (AMD EPYC, Intel Xeon).", "rev-vdW-DF2 force constants of an adsorbate by finite differences in our DFT code, 2 runs (141 atoms): 440 to 476 s each on 16 vCPUs (AMD EPYC)."]}